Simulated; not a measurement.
{"formula": "Li2MnTiO4", "space_group": "I-4m2", "property": "refractive index and optical absorption", "method": {"name": "r²SCAN+U by independent particles, moved to HSE06's gap, without excitons, local fields, phonons or spin–orbit coupling", "program": "dft", "known_error": "We have no test on magnets, and in our tests on 54 other crystals with direct gaps over 1.2 eV, it missed the refractive index measured below the gap by 3% on average."}, "notes": ["HSE06 can hold up moments and open a false gap in a compound that is really a metal, as many with one d electron or a mixed valence are.", "The onsets share the error of HSE06's gap. In our tests on 44 magnetic insulators of 3d metals, HSE06 missed the measured gap, mostly an edge of absorption, by 0.7 eV on average, and was usually too wide.", "The remaining notes are on the crystal's structure and ground state.", "In our tests on oxides of divalent Mn or Ni, the gap in r²SCAN with a U was mostly too narrow, by up to 1.8 eV.", "r²SCAN+U can choose the wrong magnetic order, or give one to a crystal that really has none."], "caution": "Some of these results are doubtful; see the notes after them.", "values": {"refractive_index_at_long_wavelengths": 2.2, "electronic_permittivity": 4.85, "refractive_index_at_589_nm": 2.5, "refractive_index_at_589_nm_by_polarisation": {"across c": 2.48, "along c": 2.55}, "birefringence_at_long_wavelengths": 0.093, "birefringence_at_589_nm": 0.074, "abbe_number": null, "onset_of_direct_absorption_at_1_per_μm_eV": 2.3, "onset_above_band_gap_eV": 0.95, "onset_of_direct_absorption_at_10_per_μm_eV": 2.39, "direct_absorption_at_589_nm_per_μm": 0.02, "efficiency_of_an_ideal_solar_cell_0.5_μm_thick_by_direct_absorption_percent": 8.7}, "structure": {"cell": {"a": 4.048, "c": 9.369}, "sites": [["Li", "2a", 0, 0, 0], ["Li", "2c", 0, 0.5, 0.25], ["Mn", "2b", 0, 0, 0.5], ["Ti", "2d", 0, 0.5, 0.75], ["O", "4e", 0, 0, 0.2514], ["O", "4f", 0, 0.5, 0.5441]], "relaxed_in": "r²SCAN+U (U = 1.7 eV on Mn and 1.4 eV on Ti)", "starting_structure": "a calculated one from the Materials Project"}, "ground_state": {"method": "r²SCAN+U", "program": "dft", "energy_above_hull_meV_per_atom": 57, "magnetic_order": "antiferromagnetic"}, "notes_on_the_results": {"notes": ["Every transition is moved up by 0.78 eV, which makes the least direct gap 1.35 eV, as in HSE06. That is also its band gap.", "The transition across r²SCAN+U's least direct gap is forbidden or nearly so: its Kane energy 2|p|²/m is under 0.01 eV. No transition at that point up to 3.0 eV higher has a mean Kane energy of 1 eV.", "Direct absorption that is under 1 per μm, but can still matter in a thick piece, begins at the least direct gap of 1.35 eV.", "The polarisations' onsets lie close together: their spread, from where one reaches 1 per μm to where all do, is 0.07 eV.", "Up to 8 eV, the mean ε₂, smoothed by 0.1 eV, has 5 peaks, of which the lowest in energy and the most prominent are 4.1 at 2.5 eV, 2.0 at 3.0 eV, 5.5 at 5.8 eV and 4.9 at 7.0 eV.", "Light of 589 nm lies above the direct gap, so the index there is the real part of a complex one, which we haven't tested and which can change fast with the wavelength. The mean index doesn't rise from 656 nm to 486, where it is 2.39 and 2.00, so it has no Abbe number.", "Sunlight (AM1.5G) offers 34.9 mA/cm² above the band gap of 1.35 eV, of which a film 500 nm thick on a mirror, with no reflection at its front, absorbs 9.3. With only the radiative loss of a perfect absorber with that gap, a film's efficiency would be 8.7%. That is as uncertain as the absorption near the edge.", "The shift exceeds the gap that it corrects, so the strength of the absorption near the edge is uncertain. Where that absorption is strong, the index is uncertain too, even at long wavelengths. In a magnet one shift for all transitions is crude, and those within an ion's own shell, which colour many such crystals, are missing.", "The order of its spins splits polarisations that the given structure makes alike, so the spread of the onsets is unsure, and the birefringence may owe something to that order."]}, "run_times": {"this_property": ["HSE06 single point with band energies (16 atoms, 48 k-points, bands at 6 k-points, spin-polarised): 26 s on 16 vCPUs (AMD EPYC).", "r²SCAN+U single point with independent-particle optics (16 atoms, 240 k-points, 120-point k-mesh for the optics, 116 bands, k·p interpolation between the k-points, spin-polarised): 45 s on 16 vCPUs (Intel Xeon).", "r²SCAN+U single point with independent-particle optics (16 atoms, 240 k-points, 1 k-point for the optics, 40 empty bands, spin-polarised): 15 s on 16 vCPUs (AMD EPYC).", "Together these used 23 vCPU-minutes."]}}